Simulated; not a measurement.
{"film": "amorphous HfAl₂O₅", "guest": "Hf", "method": "Plane-wave PAW DFT in our DFT code, at Γ, in fixed periodic cells with one added atom of the guest. Many starts were proposed by a learned potential, and r²SCAN found every structure here, with a cutoff of 330 eV, coarse grids and a held total spin. Energies are single points at those structures, with a free spin and the program's search for lower electronic states, in r²SCAN, r²SCAN+rVV10 and PBEsol at 570 eV, and in HSE06 and DD-PBE0 at 510 eV. (The cutoffs are smooth, and the program's warnings quote their upper ends, 10% higher.) Another method may prefer another site, spin or path than r²SCAN's. DD-PBE0 is PBE0 with 1/ε∞ of exact exchange, here 0.3. A full shell with a wide gap was tested for a magnetic state only in r²SCAN. There is no spin–orbit coupling, and no thermal or zero-point term. A cell's highest filled and lowest empty Kohn–Sham levels are given where they lie at the guest, shifted for its images, which can put them outside the gap.", "cells": "The film is modelled by 6 periodic cells, with no surface, which were chosen from 8 for a low energy and a wide gap. First the learned potential PET-MAD-S 1.6 quenched them from the melt at a median rate of about 70 K/ps, with springs to keep hot anions from pairing. r²SCAN, in an earlier build of our DFT code, then aged each by keeping whichever of over 100 local disturbances lowered it, and r²SCAN+rVV10 relaxed it to zero stress. This record uses 2 of them.", "check_against_measurements": "We found no measured energy of solution or charge level to check these against. Ten ions' bonds in silica, two silicate glasses and As₂Se₃ were a mean of 3.7% from those in X-ray absorption, and mostly too long, which missed our mark of 3%. The measured ions have compensating charges nearby, which these lack, and six are in a glass of another composition.", "known_errors": "Cells scatter by a median 0.14 eV, and in 10 trials another seed's first search moved the stablest energy by a mean of 0.15 eV (each about 6% of a typical one), and at worst by 0.65 eV. In cells four times as large, 9 energies at charge +1 moved by a mean of 0.02 eV (about 1%), 16 at +2 by 0.10 eV (2%), and 10 at higher charges by 0.25 eV (5%), and at worst by 0.53 eV. About a tenth of charged sites have a potential that is centred away from the guest, and can be further off. VASP's r²SCAN, at the same structures, differed from 21 energies of solution by a mean of 0.04 eV (1.5%). A search twice as hard found a site over 0.1 eV lower for 16 of 81 charges, and ended that much higher for 3. Real films have rarer and deeper sites, and other defects, than a few small cells do, and their density may differ.", "film_alone": {"atoms_in_a_cell": {"Al": 28, "Hf": 14, "O": 70}, "density_g_per_cm3": 5.83, "r²SCAN_permittivity_at_Γ_as_a_median_of_three_cells": {"static": 13.56, "optical": 3.38}, "gap_at_Γ_eV": {"r²SCAN": 4.77, "r²SCAN+rVV10": 4.72, "PBEsol": 4.12, "HSE06": 5.89, "DD-PBE0": 7.15}}, "definitions": "An energy of solution is that of moving one atom from its own crystal (hcp Hf, relaxed in each semilocal method on a dense mesh), or from the vacuum, to the lowest site found in a cell. Any electrons go to or from the middle of that method's gap. A real contact sets another Fermi level, and each eV higher adds the charge × 1 eV, so a negative energy needn't mean that the metal dissolves. A charge is the whole cell's, and needn't be the guest's oxidation state. Its images are corrected by Kumagai and Oba's scheme. Charges from 0 to +4 were tried. A learned potential relaxed over 100 starts in a cell, in its voids and its bonds, and at each charge r²SCAN relaxed the lowest few and some others. In cell 1 r²SCAN also started from low sites found there for Co, Mo and Zr. In cell 2 r²SCAN also started from low sites found there for Ta, Ti, Ir and Zr. The guest replaces no atom, so a slow reaction with the film could end lower. A charge has values only if r²SCAN leaves no loose electron, hole or spin in the film in at least half of the cells, though the film's own bonds may take up or give a pair of electrons. A level under 0 or over the gap lies in a band. Two of the film's atoms count as bonded up to 0.33 Å over their covalent radii's sum, unless both are Si, Ge, B or P and they share two or more N, O or C neighbours. A bond is listed as broken or made only if their distance also changes by over 0.5 Å, and a metal's contacts with metals, Si or Ge aren't listed.", "stablest_charge_at_mid-gap": {"r²SCAN": "+4", "r²SCAN+rVV10": "+4", "PBEsol": "+4", "HSE06": "+4", "DD-PBE0": "+4"}, "its_mean_energy_of_solution_eV": {"from_its_crystal": {"r²SCAN": -3.86, "r²SCAN+rVV10": -4.12, "PBEsol": -3.57}, "from_the_free_atom": {"r²SCAN": -10.22, "r²SCAN+rVV10": -10.81, "PBEsol": -10.63, "HSE06": -10.8, "DD-PBE0": -11.22}}, "references'_moments_μB": {"the_free_atom": 2.0}, "mean_charge_levels_over_the_valence_edge_eV": {"r²SCAN": {"+4/+3": 3.23, "+3/+2": 3.41, "+2/+1": 3.71}, "r²SCAN+rVV10": {"+4/+3": 3.22, "+3/+2": 3.37, "+2/+1": 3.7}, "PBEsol": {"+4/+3": 2.82, "+3/+2": 2.87, "+2/+1": 3.42}, "HSE06": {"+4/+3": 4.14, "+3/+2": 4.22, "+2/+1": 4.58}, "DD-PBE0": {"+4/+3": 4.88, "+3/+2": 4.99, "+2/+1": 5.31}}, "methods_agree_on": {"the_stablest_charge": true, "the_sign_from_its_crystal": true, "the_sign_from_the_free_atom": true}, "by_charge": {"+1": {"mean_from_its_crystal_eV": {"r²SCAN": -0.67, "r²SCAN+rVV10": -0.93, "PBEsol": -0.65}, "mean_from_the_free_atom_eV": {"r²SCAN": -7.03, "r²SCAN+rVV10": -7.61, "PBEsol": -7.71, "HSE06": -6.69, "DD-PBE0": -6.77}, "r²SCAN_lowest_sites": {"cell 1": {"charge_correction_in_that_eV": 0.12, "film's_bonds_changed": {"broken": {"Al–O": 11, "Hf–O": 6}, "made": {"Al–O": 4, "Hf–O": 8}}, "guest's_Bader_charge_e": 1.94, "cell's_moment_μB": 1.0, "guest's_Hirshfeld_moment_μB": 0.35}, "cell 2": {"from_its_crystal_eV": -1.29, "charge_correction_in_that_eV": 0.15, "film's_bonds_changed": {"broken": {"Al–O": 10, "Hf–O": 8}, "made": {"Al–O": 13, "Hf–O": 6}}, "neighbours_Å": "O 2.02, O 2.12, O 2.14, O 2.20, O 2.37", "guest's_Bader_charge_e": 1.78, "cell's_moment_μB": 1.0, "guest's_Hirshfeld_moment_μB": 0.28, "atoms_within_3.6_Å_of_the_guest_xyz": "O -0.03 -1.93 0.61; O -1.15 0.98 1.49; O 0.15 -0.97 -1.90; O -0.26 2.10 -0.61; O 1.06 -0.12 2.12; Hf 2.71 0.42 0.92; Hf 1.80 -2.23 -0.68; O -3.13 0.10 0.06; Hf -2.29 2.20 0.23; Al 1.28 3.03 -0.43; O 1.97 2.54 1.08; Hf 0.96 -2.23 2.48; Hf -0.57 0.52 3.42; Al -0.99 -2.44 -2.44"}}}, "+2": {"mean_from_its_crystal_eV": {"r²SCAN": -1.99, "r²SCAN+rVV10": -2.26, "PBEsol": -2.01}, "mean_from_the_free_atom_eV": {"r²SCAN": -8.35, "r²SCAN+rVV10": -8.95, "PBEsol": -9.07, "HSE06": -8.33, "DD-PBE0": -8.51}, "r²SCAN_lowest_sites": {"cell 1": {"charge_correction_in_that_eV": 0.47, "film's_bonds_changed": {"broken": {"Al–O": 11, "Hf–O": 6}, "made": {"Al–O": 4, "Hf–O": 8}}, "neighbours_Å": "O 2.03, O 2.04, O 2.06, O 2.23, O 2.32, O 2.61, O 2.96", "guest's_Bader_charge_e": 2.21, "cell's_moment_μB": 0, "atoms_within_3.6_Å_of_the_guest_xyz": "O 0.78 -1.07 -1.54; O -0.04 1.83 -0.91; O -0.13 -0.25 2.04; O -0.91 -2.00 0.34; O -2.22 0.03 -0.67; O 2.26 1.25 0.41; Al -1.81 2.14 -0.68; Hf 2.39 -1.70 -0.08; O -2.03 1.83 1.14; Al -2.61 -1.47 0.12; Al 0.12 -2.27 1.96; Al -0.26 -2.97 -1.13; Al 1.69 2.54 -0.99; Al 1.72 -0.22 -2.80; Hf 1.99 0.58 2.61; O 1.86 -1.77 2.15; Hf -1.17 1.33 3.02"}, "cell 2": {"from_its_crystal_eV": -2.38, "charge_correction_in_that_eV": 0.56, "film's_bonds_changed": {"broken": {"Al–O": 10, "Hf–O": 8}, "made": {"Al–O": 13, "Hf–O": 5}}, "neighbours_Å": "O 1.97, O 2.08, O 2.15, O 2.17, O 2.33", "guest's_Bader_charge_e": 1.94, "cell's_moment_μB": 0, "atoms_within_3.6_Å_of_the_guest_xyz": "O 0.05 -1.89 0.54; O -1.12 0.99 1.44; O 0.19 -0.95 -1.92; O -0.18 2.05 -0.69; O 1.10 -0.10 2.05; Hf 1.86 -2.23 -0.77; Hf 2.85 0.43 0.97; O -3.05 0.09 0.00; Hf -2.25 2.21 0.18; O 1.96 2.46 1.00; Al 1.34 3.05 -0.50; Hf 1.02 -2.23 2.44; Hf -0.53 0.53 3.38"}}}, "+3": {"mean_from_its_crystal_eV": {"r²SCAN": -3.01, "r²SCAN+rVV10": -3.27, "PBEsol": -2.81}, "mean_from_the_free_atom_eV": {"r²SCAN": -9.38, "r²SCAN+rVV10": -9.96, "PBEsol": -9.87, "HSE06": -9.61, "DD-PBE0": -9.92}, "r²SCAN_lowest_sites": {"cell 1": {"charge_correction_in_that_eV": 1.12, "film's_bonds_changed": {"broken": {"Al–O": 6, "Hf–O": 4}, "made": {"Al–O": 4, "Hf–O": 4}}, "guest's_Bader_charge_e": 2.42, "cell's_moment_μB": 1.0, "guest's_Hirshfeld_moment_μB": 0.36, "highest_filled_level": {"over_the_film's_valence_edge_eV": 2.24, "share_on_the_guest": 0.31}, "atoms_within_3.6_Å_of_the_guest_xyz": "O -0.24 -1.72 -1.06; O 0.86 0.53 -1.90; O -0.79 1.93 -0.68; O 1.83 1.14 0.44; O -1.64 -0.90 1.24; O -0.13 1.15 2.03; O 0.87 -1.71 1.37; Al 1.08 2.18 -1.39; Hf 1.73 -2.25 -0.67; O -2.99 -0.16 -0.98; Al -0.73 -2.64 1.58; Al -2.59 1.66 -0.92; Hf -1.94 0.62 2.57; Hf 1.77 0.95 2.60; Al -2.95 -1.63 0.01; O -2.86 1.59 0.93"}, "cell 2": {"from_its_crystal_eV": -3.69, "charge_correction_in_that_eV": 1.06, "film's_bonds_changed": {"broken": {"Al–O": 15, "Hf–O": 14}, "made": {"Al–O": 11, "Hf–O": 11}}, "neighbours_Å": "O 2.04, O 2.04, O 2.05, O 2.09, O 2.16, O 2.42, O 2.55", "guest's_Bader_charge_e": 2.73, "cell's_moment_μB": 1.0, "atoms_within_3.6_Å_of_the_guest_xyz": "O 0.71 -1.75 0.75; O -0.66 0.72 1.79; O -1.88 -0.72 -0.37; O 1.59 0.71 -1.15; O -0.89 1.42 -1.36; O 1.92 0.45 1.40; O 0.20 -1.63 -1.96; Al 2.96 0.69 -0.06; Al 0.82 1.50 2.52; Al 0.94 -2.83 -0.82; Al -2.69 1.03 -1.55; Hf 0.72 1.89 -2.63; Al -0.43 -2.93 1.55; O 1.11 3.02 1.46; O -0.64 -3.50 -0.21; Al -3.03 -1.85 0.32"}}}, "+4": {"mean_from_its_crystal_eV": {"r²SCAN": -3.86, "r²SCAN+rVV10": -4.12, "PBEsol": -3.57}, "mean_from_the_free_atom_eV": {"r²SCAN": -10.22, "r²SCAN+rVV10": -10.81, "PBEsol": -10.63, "HSE06": -10.8, "DD-PBE0": -11.22}, "r²SCAN_lowest_sites": {"cell 2": {"from_its_crystal_eV": -5.05, "charge_correction_in_that_eV": 1.56, "film's_bonds_changed": {"broken": {"Al–O": 16, "Hf–O": 13}, "made": {"Al–O": 11, "Hf–O": 11}}, "neighbours_Å": "O 2.02, O 2.04, O 2.06, O 2.08, O 2.19, O 2.42, O 2.58", "guest's_Bader_charge_e": 2.74, "cell's_moment_μB": 0, "atoms_within_3.6_Å_of_the_guest_xyz": "O 0.71 -1.76 0.70; O -0.65 0.70 1.80; O -1.89 -0.72 -0.38; O 1.59 0.69 -1.15; O -0.91 1.43 -1.40; O 1.93 0.41 1.41; O 0.17 -1.65 -1.97; Al 0.82 1.47 2.53; Al 2.98 0.63 -0.07; Al 0.95 -2.83 -0.85; Al -2.69 1.00 -1.55; Hf 0.72 1.85 -2.65; Al -0.39 -2.94 1.51; O 1.14 2.97 1.46; Al -3.03 -1.85 0.35; O -0.62 -3.54 -0.22"}}}}, "charges_with_no_value": {"0": "In r²SCAN an electron lies in the film, away from the guest, in most or all of the cells."}, "doubts": ["Some of these results are doubtful; see the notes after them."], "notes_on_the_results": {"doubts": ["At charge +1 in cell 1, the charge may only just stay at the guest, as it didn't in the search's first look, which can have been at another site.", "At charge +3 in cell 1, a site that was lower only by the film's own settling was passed over.", "At charge +3 in cell 2, in r²SCAN, r²SCAN+rVV10, PBEsol, HSE06 and DD-PBE0, an electron lies in the film, away from the guest.", "At charge +4 in cell 1, the film ends 1.15 eV lower in r²SCAN once the guest is taken out again, and that gain isn't counted."]}, "run_times": ["the guest's starting places, by geometry alone, 2 runs: 6 to 7 s each on 4 vCPUs (AMD EPYC 9755).", "relaxations with a learned potential, and not DFT, 20 runs (113 atoms): 8 to 28 s each on one shared H100.", "relaxations at each charge, in r²SCAN at the searches' cutoff, in our DFT code, 2 runs (113 atoms): 144 to 161 s each on one H100.", "relaxations at each charge, in r²SCAN at the searches' cutoff, in our DFT code, 10 runs (113 atoms): 113 to 1,603 s each on 4 vCPUs (AMD EPYC, AMD EPYC 9755).", "relaxations of the film with the guest taken out, in r²SCAN at the searches' cutoff, in our DFT code, 11 runs (112 atoms): 91 to 1,445 s each on 4 vCPUs (AMD EPYC, AMD EPYC 9755).", "single points in r²SCAN, with the search for lower states, in our DFT code, 11 runs (112 atoms): 88 to 631 s each on 8 vCPUs (AMD EPYC 9755).", "single points in r²SCAN, then r²SCAN+rVV10, then PBEsol, with the search for lower states, in our DFT code, 10 runs (112 to 113 atoms): 82 to 526 s each on 8 vCPUs (AMD EPYC, AMD EPYC 9755, AMD EPYC 9845).", "single points in HSE06, then DD-PBE0, with the search for lower states, in our DFT code, 2 runs (112 atoms): 20 to 22 s each on one H200.", "single points in HSE06, then DD-PBE0, with the search for lower states, in our DFT code, 8 runs (113 atoms): 16 to 47 s each on one H100.", "the free atom in r²SCAN, in our DFT code (1 atoms): 132 s on 8 vCPUs (AMD EPYC).", "the free atom in r²SCAN+rVV10, in our DFT code (1 atoms): 177 s on 8 vCPUs (AMD EPYC).", "the free atom in PBEsol, in our DFT code (1 atoms): 54 s on 8 vCPUs (AMD EPYC).", "the free atom in HSE06, in our DFT code (1 atoms): 108 s on 8 vCPUs (AMD EPYC).", "the free atom in DD-PBE0, in our DFT code (1 atoms): 157 s on 8 vCPUs (AMD EPYC 9755).", "the guest's own crystal, relaxed in r²SCAN, in our DFT code (2 atoms): 23 s on 8 vCPUs (AMD EPYC).", "the guest's own crystal, relaxed in r²SCAN+rVV10, in our DFT code (2 atoms): 26 s on 8 vCPUs (AMD EPYC).", "the guest's own crystal, relaxed in PBEsol, in our DFT code (2 atoms): 13 s on 8 vCPUs (AMD EPYC)."]}